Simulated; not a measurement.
{"formula": "MnBe2", "space_group": "P6_3/mmc", "property": "surface energy and work function", "of": {"face": "(1 0 -1 1)", "terminations": ["MnBe, with Be at 0.32 Å beneath it as cut", "Mn, with 2 Be at 0.49 Å beneath it as cut"]}, "method": {"name": "r²SCAN on a slab", "program": "dft", "known_error": "In our r²SCAN tests on four faces of Fe and Ni, work functions were 0.25 to 1.0 eV too low, and Fe's mean surface energy matched measurement; other magnets' are untested."}, "notes": ["The slab was started in the crystal's magnetic order, and no other was tried at the face.", "The surface stress is rough: in our test on one face of a metal, it went from 0.8 to 1.9 N/m with the mesh and the thickness.", "The moments are sizes, for each element's outermost atoms, however deep those lie. Each is within a sphere whose radius is about 0.4 of its atom's shortest bond, so a change in that bond at the face changes the value by that alone.", "The slab's two sides differ, so its energy and stress are their means, and any pair of numbers is in the order of the terminations.", "The slab is bare and stoichiometric. A learned potential (PET-OMat) chose its cut and starting positions, from which r²SCAN relaxed it, with its middle held. A reconstruction may have been missed, and no other thickness was tried.", "The remaining notes are on the crystal's structure and ground state.", "r²SCAN can give a metal moments that are too large, or that the real one lacks, and can choose the wrong order.", "r²SCAN's large moments on Mn made several metals' volumes over 5% too large in our tests."], "caution": "The crystal's structure or ground state is in some doubt; see the notes after the results.", "values": {"mean_surface_energy_J_per_m2": 2.78, "work_function_eV": [4.56, 4.21], "mean_tensile_surface_stress_averaged_over_directions_N_per_m": 0.4, "outer_atoms_move_out_from_slab_middle_A": [{"Mn": -0.03, "Be": -0.07}, {"Mn": -0.06}], "moment_within_spheres_of_topmost_atoms_μB": [{"Mn": 3.75}, {"Mn": 3.93}], "their_moment_within_spheres_in_the_crystal_μB": [{"Mn": 3.08}, {"Mn": 3.08}]}, "structure": {"cell": {"a": 4.31, "c": 6.971}, "sites": [["Mn", "4f", "1/3", "2/3", 0.063], ["Be", "2a", 0, 0, 0], ["Be", "6h", 0.8316, 0.6632, 0.25]], "relaxed_in": "r²SCAN", "starting_structure": "a calculated one from the Materials Project", "slab": {"atoms": 96, "thickness_A": 13.1, "surface_cell": {"a": 8.17, "b": 8.66, "gamma": 75.1}}}, "ground_state": {"method": "r²SCAN", "program": "dft", "energy_above_hull_meV_per_atom": 0, "magnetic_order": "antiferromagnetic"}, "notes_on_the_results": {"notes": ["The cut breaks 55.5 Mn–Be (2.50 to 2.54 Å), 20.5 Be–Be (2.10 to 2.18 Å) and 8.8 Mn–Mn (2.61 to 2.62 Å) bonds per nm², for the two new faces together.", "Another cut of this face gives 2.75 J/m², as the mean of its two sides.", "Another cut of this face gives 2.82 J/m².", "The remaining notes are on the crystal's structure and ground state.", "In its magnetic order, a distortion strains the crystal by up to 1.0% and shifts atoms by up to 0.01 Å, which is averaged out in the structure that is given."]}, "run_times": {"this_property": ["The learned potential PET-OMat, first guess at the structure, which DFT may not use (24 atoms): 8 s on 4 vCPUs (AMD EPYC).", "The learned potential PET-OMat, screening and relaxations of candidate slabs, 4 runs: from 54 s (at most 96 atoms, 1 face) to 3.0 min (at most 96 atoms, 7 faces) on 16 vCPUs, summing to 8.0 min.", "r²SCAN relaxation in a fixed cell, 7 runs (spin-polarised, cell with vacuum, 5 steps): from 61 s (48 atoms, 45 k-points) to 4.7 min (96 atoms, 25 k-points) on 16 vCPUs (AMD EPYC), summing to 19 min.", "r²SCAN single point, 11 runs (spin-polarised): from 27 s (24 atoms, 936 k-points) to 5.3 min (96 atoms, 49 k-points, cell with vacuum) on 16 vCPUs (AMD EPYC), summing to 25 min.", "Together these used 14 vCPU-hours.", "These runs were for 7 cuts of its faces together."]}}